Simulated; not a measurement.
{"formula": "Zr3TaN2", "space_group": "Cmcm", "property": "Bader charges", "method": {"name": "r²SCAN, with Bader's analysis of the density", "program": "our DFT code", "known_error": "In our tests on over 100 crystals, our DFT code's and VASP's mean charges of an element differed by 0.01 e in the median, and by about 0.3 e at most, in perchlorates, where our DFT code's match a calculation with all the electrons."}, "notes": ["Sites are numbered by element in the order of the structure's list, and are given only where an element's atoms differ by 0.05 e or more.", "A Bader charge is not an oxidation state: in a salt it's usually smaller, and in an alloy it also counts how the atoms share the space.", "Our own script averages the atoms' charges, and gives any maximum of the density on a bond between two like atoms of a non-metal or metalloid to those atoms.", "Electrons between the atoms, as in an electride, count as an atom's unless the density has a maximum there.", "The values leave out spin–orbit coupling."], "structure": {"cell": {"a": 7.669, "b": 7.399, "c": 6.491}, "sites": [["Zr", "4c", 0, 0.2084, 0.25], ["Zr", "8e", 0.2932, 0, 0], ["Ta", "4c", 0, 0.8004, 0.25], ["N", "4a", 0, 0, 0], ["N", "4c", 0, 0.5115, 0.25]], "relaxed_in": "r²SCAN", "starting_structure": "a calculated one from the Alexandria database"}, "values": {"mean_charges_e": {"Zr": 1.27, "Ta": 0.09, "N": -1.94}, "charges_of_unlike_sites_e": {"Zr1": 1.23, "Zr2": 1.28}, "mean_basin_volumes_Å3": {"Zr": 15.6, "Ta": 22.3, "N": 11.5}}, "ground_state": {"method": "r²SCAN", "program": "our DFT code", "energy_above_hull_meV_per_atom": 83, "magnetic_order": "none"}, "run_times": {"this_property": ["Our DFT code, r²SCAN single point with Bader charges (12 atoms, 500 k-points): 16 s on 16 vCPUs (AMD EPYC)."]}}